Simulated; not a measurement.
{"formula": "Y2PtSb", "space_group": "Amm2", "property": "relaxed structure and formation energy", "method": {"name": "r²SCAN+rVV10", "program": "our DFT code"}, "notes": ["A learned potential took the relaxation's first steps, and DFT finished it. No distortion of lower symmetry was looked for, except any that an order of spins or orbitals brings, so the crystal may be unstable against one.", "The values with spin–orbit coupling rest on a further run, with no atom moved. All the others leave it out. In our tests on six compounds, our DFT code and VASP differed by 0.01 eV per atom on average in the coupling's effect on the formation energy.", "The hull is built from a list of measured and predicted phases of these elements, in the same method. Most of those were relaxed by a learned potential and then loosely by DFT, which in a few left the potential's cell as it was.", "In our tests the cohesive energies of 22 transition metals missed by 0.4 eV per atom on average, and a compound carries its elements' errors in proportion.", "The states at the Fermi level are averaged over about 0.1 eV.", "A label such as Y1 counts that element's sites, in the structure's order.", "The formation energy is relative to hcp Y (ferromagnetic in r²SCAN+rVV10, unlike the real metal; the moments lower that metal by about 40 meV per Y atom), fcc Pt and rhombohedral Sb.", "Our list of phases has no other structure of this formula, so none was compared."], "values": {"formation_energy_eV_per_atom": -1.27, "energy_above_hull_meV_per_atom": 93, "cohesive_energy_eV_per_atom": 5.67, "band_gap_eV": 0.0, "states_at_fermi_level_per_eV_per_atom": 0.38, "unenhanced_sommerfeld_coefficient_mJ_per_K2_per_mol_of_atoms": 0.91, "density_g_per_cm3": 8.34, "volume_Å3_per_atom": 24.63, "magnetic_order": "none", "formation_energy_with_spin_orbit_eV_per_atom": -1.254, "band_gap_with_spin_orbit_eV": 0.0, "states_at_fermi_level_with_spin_orbit_per_eV_per_atom": 0.38, "dimensions_of_bonding": 3, "is_polar": true, "nearest_neighbours_Å": {"Y–Pt": 2.83, "Pt–Sb": 2.91}, "neighbours": {"Y1": "3 Pt (1 at 2.83 and 2 at 3.44 Å), 4 Sb at 3.07 Å and 6 Y (4 at 3.81 and 2 at 3.85 Å)", "Y2": "4 Pt at 3.01 Å, 3 Sb (1 at 3.16 and 2 at 3.18 Å) and 6 Y (4 at 3.81 and 2 at 3.85 Å)", "Pt": "7 Y (1 at 2.83, 4 at 3.01 and 2 at 3.44 Å) and 2 Sb at 2.91 Å", "Sb": "2 Pt at 2.91 Å and 7 Y (4 at 3.07, 1 at 3.16 and 2 at 3.18 Å)"}, "lowest_mixture_of_other_formulas": [{"formula": "YPt", "space_group": "Pnma", "share_of_atoms": 0.5, "formation_energy_eV_per_atom": -1.322, "structure_is_from": "the Materials Project"}, {"formula": "YSb", "space_group": "Fm-3m", "share_of_atoms": 0.5, "formation_energy_eV_per_atom": -1.405, "structure_is_from": "the Materials Project"}], "energy_above_that_mixture_meV_per_atom": 93}, "structure": {"cell": {"a": 4.277, "b": 4.125, "c": 11.169}, "sites": [["Y", "2a", 0, 0, 0], ["Y", "2b", 0.5, 0, 0.2871], ["Pt", "2a", 0, 0, 0.7466], ["Sb", "2b", 0.5, 0, 0.5703]], "relaxed_in": "r²SCAN+rVV10", "before_relaxation": {"source": "a calculated one from the Alexandria database", "space_group": "Amm2", "cell": {"a": 4.33, "b": 4.126, "c": 11.247}, "sites": [["Y", "2a", 0, 0, 0], ["Y", "2b", 0.5, 0, 0.2877], ["Pt", "2a", 0, 0, 0.7458], ["Sb", "2b", 0.5, 0, 0.5701]]}}, "notes_on_the_results": {"notes": ["No lower state came from starting with parallel spins."], "on_the_method": {"known_error": "On compounds with a large volume per atom in our tests, it missed measured formation enthalpies by 0.06 eV per atom and volumes by 1.7% on average. Its competing phases and elements may have used any of our builds. Put on one zero, their energies agreed within 0.13 meV per atom in nine of ten, but about one magnetic run in fifty ended in another state."}}, "run_times": {"relaxation_and_ground_state": ["The learned potential PET-MAD, first guess at the structure, which DFT may not use (4 atoms): 16 s on 4 vCPUs (AMD EPYC).", "Our DFT code, r²SCAN+rVV10 single point, 4 runs (4 atoms): from 7 s (320 k-points, light settings) to 21 s (320 k-points, spin-polarised, light settings) on 4 vCPUs (Intel Xeon), summing to 60 s.", "Our DFT code, r²SCAN+rVV10 relaxation (4 atoms, 420 k-points, 5 steps): 18 s on 4 vCPUs (Intel Xeon).", "Our DFT code, r²SCAN+rVV10 relaxation (4 atoms, 2,112 k-points, 4 steps): 30 s on 16 vCPUs (Intel Xeon).", "Our DFT code, r²SCAN+rVV10 single point with band energies (4 atoms, 480 k-points, bands at 358 k-points): 10 s on 16 vCPUs (Intel Xeon).", "Our DFT code, r²SCAN+rVV10 single point with density of states (4 atoms, 1,890 k-points): 16 s on 16 vCPUs (Intel Xeon).", "Our DFT code, r²SCAN+rVV10+SOC single point with density of states (4 atoms, 1,890 k-points): 48 s on 16 vCPUs (Intel Xeon).", "Together these used 34 vCPU-minutes."]}}